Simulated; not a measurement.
{"formula": "Sr4GdBiO8", "space_group": "P2/m", "property": "magnetic ground state among collinear orders", "method": {"name": "r²SCAN", "program": "dft", "known_error": "On compounds whose moments are Gd's in our tests, it told rightly whether a magnet has a net moment or is an antiferromagnet in 74 of 88, and gave a net moment to 14 of the 68 antiferromagnets. Its competing phases and elements may have used any of our builds. Put on one zero, their energies agreed within 0.13 meV per atom in nine of ten, but about one magnetic run in fifty ended in another state."}, "notes": ["The moments are spins alone, and a site's is that within a sphere whose radius is about 0.4 of its atom's shortest bond.", "The values with spin–orbit coupling rest on a further run, with no atom moved and the spins started along c. All the others leave it out."], "caution": "Some of these results are doubtful; see the notes after them.", "structure": {"cell": {"a": 6.194, "b": 3.524, "c": 10.252, "beta": 90.36}, "sites": [["Sr", "2m", 0.0643, 0, 0.311], ["Sr", "2m", 0.4242, 0, 0.8271], ["Gd", "1b", 0, 0.5, 0], ["Bi", "1h", 0.5, 0.5, 0.5], ["O", "2m", 0.2322, 0, 0.055], ["O", "2m", 0.2868, 0, 0.5443], ["O", "2n", 0.1437, 0.5, 0.795], ["O", "2n", 0.3696, 0.5, 0.3167]], "relaxed_in": "r²SCAN", "starting_structure": "a calculated one, made by putting other elements into a structure from the Materials Project or the Crystallography Open Database and relaxing it with the learned potential PET-OMat"}, "values": {"magnetic_order": "antiferromagnetic", "kind_of_order_is_decided_in_this_method": true, "net_moment_μB_per_formula_unit": 0.0, "site_moments_μB": {"Gd": [6.84, -6.84]}, "with_spin_orbit": {"sizes_of_spin_moments_μB": {"Gd": 6.82}}, "without_it_on_the_same_k_points": {"sizes_of_spin_moments_μB": {"Gd": 6.84}}, "list_of_orders": [{"order": "the ground state's order (spins opposed in all of the Gd–Gd pairs at 3.52 Å, all at 6.19 Å and all at 10.25 Å)", "energy_meV_per_magnetic_atom": -2.1}, {"order": "spins opposed in all of the Gd–Gd pairs at 3.52 Å, all at 6.19 Å and none at 10.25 Å", "energy_meV_per_magnetic_atom": -2.1}, {"order": "spins opposed in all of the Gd–Gd pairs at 3.52 Å, none at 6.19 Å and all at 10.25 Å", "energy_meV_per_magnetic_atom": -2.0}, {"order": "spins opposed in all of the Gd–Gd pairs at 3.52 Å, none at 6.19 Å and none at 10.25 Å", "energy_meV_per_magnetic_atom": -2.0}, {"order": "parallel spins", "energy_meV_per_magnetic_atom": 0}]}, "ground_state": {"method": "r²SCAN", "program": "dft", "energy_above_hull_meV_per_atom": 47}, "notes_on_the_results": {"notes": ["By their coarse meshes of k-points, the list's energies can be several meV off.", "Spins are opposed in all of the Gd–Gd pairs at 3.52 Å. The spins form alternating (1 1 −1) layers, 2.9 Å apart.", "This is the lowest state found from nine collinear starts. The list's distances and energies, per Gd, are from rougher runs with fewer k-points, on the structure relaxed from parallel spins. With the full k-points, and relaxed only where that promised a gain, this state lies 2.0 meV per Gd below parallel spins. Relaxing this order promised next to no gain, so its structure is the one to which the parallel start relaxed. The list leaves out further states, from −1.1 up.", "In r²SCAN, a gap as narrow as this crystal's is often half the real one, or less."]}}